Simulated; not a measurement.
{"material": "amorphous Sb₁₄Te₈₆", "nominal_atomic_percent": {"Sb": 14.0, "Te": 86.0}, "how_its_cells_were_made": "A learned potential (a NEP) cooled 6 melts of about 100 atoms (starting temperature 1200 K) at 0.7 to 2.1 K/ps, under 0.3 GPa, and another, PET-MAD, annealed them. VASP, in r²SCAN+rVV10 without spin, then relaxed each glass's atoms and volume at 0 K. The melts were cooled under a load, which was chosen to bring six trial glasses near their measured densities. So fast a quench leaves more disorder than a real glass has, and the composition may really crystallise or unmix.", "cell": "Number 1 of 4. One cell's values scatter about the glass's.", "atoms_in_the_cell": {"Sb": 14, "Te": 86}, "structure": {"method": "A learned potential's quench, last relaxed in r²SCAN+rVV10 by our DFT code.", "cubic_cell_side_angstrom": 15.29, "positions_angstrom": {"Sb": [[0.32, 1.13, 3.82], [12.94, 8.77, 4.51], [10.83, 15.27, 10.32], [11.15, 1.48, 14.18], [11.88, 10.85, 7.93], [1.28, 14.13, 15.11], [11.86, 12.25, 14.76], [12.89, 4.33, 4.19], [5.6, 9.92, 4.31], [8.12, 13.85, 13.34], [2.2, 5.79, 14.36], [2.26, 9.95, 15.13], [15.09, 8.45, 8.62], [14.5, 2.4, 12.21]], "Te": [[0.68, 12.76, 8.74], [6.76, 11.1, 6.82], [11.7, 8.49, 11.85], [7.56, 4.7, 12.74], [13.0, 15.22, 12.31], [2.67, 4.29, 11.97], [0.67, 14.65, 6.52], [8.04, 10.6, 2.8], [4.56, 4.05, 2.58], [8.1, 10.57, 13.72], [2.33, 8.15, 12.79], [11.75, 2.65, 9.01], [5.98, 4.77, 15.23], [5.78, 14.84, 14.84], [2.91, 12.0, 13.25], [12.09, 6.3, 10.25], [6.0, 10.22, 11.25], [14.78, 9.87, 14.55], [1.74, 10.06, 10.0], [12.41, 13.8, 8.04], [9.9, 14.02, 0.44], [13.15, 1.63, 5.34], [8.32, 2.37, 8.25], [4.15, 10.43, 8.39], [8.25, 14.61, 8.61], [2.72, 10.19, 6.0], [15.02, 7.43, 0.97], [10.16, 14.33, 6.53], [6.92, 3.5, 4.25], [2.25, 2.44, 15.23], [3.74, 6.44, 3.62], [2.45, 14.35, 10.21], [2.84, 13.36, 5.36], [10.52, 5.11, 6.09], [14.7, 5.67, 14.04], [15.19, 6.99, 4.69], [13.25, 11.54, 1.9], [1.68, 0.51, 12.54], [9.36, 2.45, 5.66], [8.61, 11.79, 9.56], [1.96, 7.04, 7.12], [6.1, 7.29, 5.48], [4.57, 2.7, 13.57], [0.16, 12.36, 12.9], [1.6, 12.07, 2.12], [11.31, 5.34, 14.67], [9.7, 3.59, 0.76], [12.02, 7.71, 6.97], [0.25, 3.74, 2.64], [5.98, 14.19, 10.98], [11.59, 3.7, 12.34], [4.99, 4.51, 8.01], [1.2, 9.09, 3.3], [14.47, 2.02, 9.2], [10.17, 10.57, 4.69], [9.3, 6.39, 3.84], [3.63, 2.23, 8.92], [8.2, 8.61, 7.04], [14.0, 2.43, 0.04], [8.29, 7.32, 12.93], [7.35, 7.1, 1.23], [3.92, 6.74, 9.15], [4.92, 13.85, 7.03], [7.91, 7.81, 9.95], [9.44, 5.54, 9.5], [10.36, 9.88, 15.23], [4.88, 8.29, 1.58], [5.28, 7.88, 12.6], [0.38, 4.49, 8.13], [1.71, 3.35, 5.06], [11.62, 12.76, 3.8], [5.66, 1.12, 5.33], [11.36, 2.37, 2.85], [0.18, 5.76, 10.61], [14.06, 15.1, 1.03], [5.79, 1.65, 10.62], [4.33, 12.46, 2.43], [8.9, 1.16, 12.35], [14.45, 10.66, 6.69], [7.2, 14.7, 3.73], [11.72, 6.88, 2.53], [10.36, 12.59, 11.59], [7.07, 1.02, 1.49], [5.82, 10.99, 0.33], [13.24, 10.38, 10.45], [2.97, 0.56, 1.78]]}}, "density": {"method": "The volume that VASP's r²SCAN+rVV10 gave after the learned potential's quench.", "known_error": "It was about 4% under the measured density in 32 chalcogenide glasses and films.", "g_per_cm3": 5.89}, "thermal_conductivity": {"method": "Calculated by the harmonic theory of Allen and Feldman, in r²SCAN+rVV10 without spin, by our plane-wave PAW DFT code. That relaxed the cell's atoms again at its volume, to 0.003 eV/Å, and found its force constants by perturbation theory, at 300 eV and Γ. They were interpolated to 4×4×4 wavevectors. The long-ranged forces of the Born charges are left out in this cell, where the filled and empty levels at that k-point, which may be a defect's, lie within 0.5 eV, and the levels there are smeared by 0.05 eV. A mode's diffusivity sums its couplings to the others by the heat flux, and we gave that sum's delta function a Gaussian's standard deviation of 0.25 meV, which is four spacings of the lower half of the modes. The modes have Bose–Einstein statistics, and the structure is frozen at every temperature. Anharmonicity, the long free paths of sound waves, any electrons' heat and a film's interfaces are left out.", "known_error": "It usually reads low, and it failed its check on changes. For about 35 chalcogenide glasses and films at room temperature, it gave a median of about 0.75 of the measured value, and 0.6 to 1.15 for eight in ten. Most bulk selenides read about 0.7, as did Ge₂Sb₂Te₅, the best-measured film, while one laboratory's films and two Te-rich glasses mostly read high. It followed the changes among bulk Ge–Ga–Se glasses, but among like tellurides it did worse than assuming none. Other temperatures are unchecked, and many such glasses soften or crystallise below 600 K.", "cautions": ["Some of these results are doubtful; see the notes after them."], "at_300_k_w_per_m_k": 0.155, "along_x_y_and_z_at_300_k_w_per_m_k": [0.139, 0.163, 0.163], "by_temperature_w_per_m_k": {"100 K": 0.147, "150 K": 0.152, "200 K": 0.153, "250 K": 0.154, "300 K": 0.155, "400 K": 0.155, "500 K": 0.155, "600 K": 0.156}, "notes_on_the_results": {"cautions": ["In this cell, some interpolated modes away from Γ are imaginary, and are left out.", "It had an imaginary mode of 7.8 cm⁻¹ at Γ, and was pushed along that and relaxed again."]}}, "notes_on_the_results": {"remarks": ["3 of the 6 melts showed Bragg peaks at first, and ended amorphous only when cooled again, faster.", "2 of the 6 melts ended with crystallites or stacked layers, and are left out."]}, "run_times": ["r²SCAN+rVV10 relaxation, perturbation theory and Allen–Feldman sums in our DFT code (100 atoms): 6,414 s on 16 vCPUs (AMD EPYC)."]}